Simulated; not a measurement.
{"formula": "AgCu2TaSe4", "space_group": "P-42m", "property": "point defect", "of": {"defect": "Ag on Cu's site"}, "method": {"name": "HSE06 supercell at one k-point, with the atoms held where r²SCAN+rVV10 left them after a search in PBEsol, and corrected for its size", "program": "VASP 6.6.1, with our DFT code for the band gap and the permittivities, and pydefect 0.10.1 for the correction"}, "notes": ["Charges from +2 to −2 were calculated, in a supercell of 48 atoms whose images lie 10.0 Å apart. There, at one mean-value k-point, away from Γ, VASP relaxed 15 defect structures with PBEsol, and then, with r²SCAN+rVV10, the best at each charge that the defect held. A relaxation stops, often at its first step in the second functional, once it is predicted to gain under 4 meV more in the first or 8 meV in the second, and that gain is counted. One that runs out of steps may have up to 50 meV left. The size correction (after Kumagai and Oba) uses a static permittivity of 6.1 to 6.7 by axis.", "VASP then ran HSE06 on one of the defect's structures and on the perfect cell, with the atoms held. Those are the states that were stable in r²SCAN or might become so, with any other spin that lay lowest in PBEsol but that neither of the two could hold, and the hybrid hasn't tested any other charge. The valence-band top is the perfect cell's highest level, moved by r²SCAN's step from its k-point to the true top, and the gap of 2.3 eV is HSE06's by our DFT code. These values leave out spin–orbit coupling, which narrows the ground state's gap by 0.03 eV.", "Where Ag has a partly filled d or f shell, its levels are less sure, since its structures and spins come from semilocal functionals, and a hybrid too can misplace such a shell.", "An electron that might trap itself beside it wasn't sought. Only the nearest neighbours are listed, so longer bonds may be left out.", "The remaining notes are on the crystal's structure and ground state.", "r²SCAN+rVV10 puts Cu's and Ag's filled d levels too high, so such a compound's gap is typically 0.6 to 1.1 eV too narrow, and can close."], "values": {"host_band_gap_eV": 2.31, "stable_charges": [0], "transition_levels": []}, "structure": {"cell": {"a": 5.651, "c": 6.056}, "sites": [["Ag", "1a", 0, 0, 0], ["Cu", "2f", 0.5, 0, 0.5], ["Ta", "1c", 0, 0, 0.5], ["Se", "4n", 0.2555, 0.2555, 0.2748]], "relaxed_in": "r²SCAN+rVV10", "starting_structure": "a calculated one, made by putting other elements into a structure from the Materials Project or the Crystallography Open Database and relaxing it with the learned potential PET-OMat"}, "ground_state": {"method": "r²SCAN+rVV10", "program": "our DFT code", "energy_above_hull_meV_per_atom": 0, "magnetic_order": "none"}, "notes_on_the_results": {"notes": ["The defect is neutral at every Fermi level, with no level found in the gap. No positive state was found to be stable in the gap. No negative state was found to be stable in the gap.", "Counting from the valence-band top, the study from r²SCAN+rVV10's energies, in the same gap, has no level in the gap.", "At a charge of 0, it has 4 Se at 2.60 Å and 2 Ta at 2.92 Å, where Cu had 4 Se at 2.42 Å and 2 Ta at 2.83 Å."], "on_the_method": {"known_error": "This sort of defect wasn't checked systematically, but donors' levels deeper than 0.1 eV were 0.3 eV from measured ones on average, and anion vacancies' 0.5 eV."}}, "run_times": {"this_property": ["Our DFT code, r²SCAN single point, 2 runs (8 atoms): 6 s (48 k-points) and 15 s (192 k-points) on 4 vCPUs (AMD EPYC).", "Our DFT code, r²SCAN single point with band energies, 2 runs (8 atoms, 48 k-points): 6 s (bands at 13 k-points) and 16 s (bands at 41 k-points) on 4 vCPUs (AMD EPYC).", "Our DFT code, HSE06 single point with band energies (8 atoms, 54 k-points, bands at 8 k-points): 92 s on 16 vCPUs (Intel Xeon).", "Our DFT code, r²SCAN single point with band energies (8 atoms, 5×5×5 k-mesh, bands at 4 k-points): 7 s on 4 vCPUs (AMD EPYC).", "Our DFT code, r²SCAN DFPT Γ-point phonons, permittivity and Born charges with their ground state (8 atoms, 5×5×5 k-mesh, further k-points of its own for the field's response): 52 s on 16 vCPUs (Intel Xeon).", "pydefect, finite-size charge corrections, 13 runs: 1 to 3 s each on 4 vCPUs (AMD EPYC), summing to 27 s.", "Its runs, timed or not, include those on the perfect crystal, and the semilocal search for the defect's structures."]}}